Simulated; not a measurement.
{"subject": "A step of wet etching: the B–O bond of BF₂–OSi(OH)₃, attacked in water by OH⁻, with 3 further water molecules", "context": "The cluster is a free molecule that stands for one site of borosilicate glass, with no lattice to hold it. The etchant is met in TMAH, KOH and ammonia baths. Clusters and etchants are crossed systematically, so this needn't be a workable etch, and one step's rate isn't a film's etch rate.", "cluster_smiles": "O[Si](O)(O)[O:2][B:1](F)F", "etchant_smiles": "[OH-:3]", "numbered_atoms": "1 is the centre, 2 leaves it, and 3 or an atom like it attacks. Protons on N, O, S and halogens are free to move, so the names are of the starting forms.", "total_charge": -1, "method": {"search": "A learned potential (OrbMol-v2), with a correction for the solvent that we fitted to DFT, searched at random for the complexes, intermediates and saddles, with protons passing directly or by way of the other molecules. It kept only paths on which the named etchant breaks the named bond, though a water may bind the centre too, and which leave the cluster's other bonds whole. So an attack by another of the molecules, on another bond or on a capping group may be faster. Most of that search ran on a quicker network that we taught to copy the potential, which then refined the lowest. All structures are closed shells, so no path by way of radicals, or of the solid's own electrons and holes, was searched.", "structures_and_vibrations": "B3LYP-D4 in PySCF, in a C-PCM continuum of water with SMD's radii (but at least 2 Å for metals), then converged the lowest candidates, followed each saddle downhill to both its ends by relaxations in short steps, and gave the vibrations, by differences of its forces. Its basis is def2-SVP on H to F, and def2-TZVP on heavier atoms without the main groups' f functions, with diffuse functions on N, chalcogens and halogens. Every structure, vibration and energy here is from DFT or beyond. ", "energies": "Final energies are single points by PySCF, in the def2-TZVPD basis with density fitting, in SMD's continuum of water at 25 °C, with SMD18's radii for Br and I and at least 2 Å for each metal. Elements past Kr have def2's scalar-relativistic core potentials, and there is no other relativity, no spin–orbit coupling and no counterpoise correction. The second continuum is C-PCM, with 1.2 times the van der Waals radii (1.32 Å for H, and at least 2.4 Å for metals) and no surface tensions. The values in a vacuum are on the same structures. There most ions with two or more negative charges don't bind their last electrons, which only the basis holds in. CCSD(T) is a composite estimate of its basis limit in a vacuum, with ωB97M-V's solvation energy added: Hartree–Fock in quadruple zeta, MP2's correlation extrapolated from triple and quadruple zeta (both by PySCF), and Psi4's DLPNO-CCSD(T) less its local MP2 in triple zeta, with its normal cut-offs, but for a tight one on pairs and looser ones on triples. The bases are jun-cc-pV(n+d)Z for H, B to F and Al to Cl, cc-pwCVnZ for the d block, and aug-cc-pwCVnZ less its highest diffuse shell for the heavier p block, with core potentials from Cu on. The d block's outer cores and the heavier p block's d shells are correlated, and other cores are frozen. On 14 small reactions of ours, the local approximation was 0.014 eV (0.6% of their mean size) from canonical CCSD(T) on average, and at most 0.04 eV (3%), and bound every complex a little too weakly.", "charges_and_bond_orders": "Charges, Wiberg's bond orders (both in intrinsic atomic orbitals) and frontier levels are ωB97M-V's in SMD. Atoms are numbered by their lines in that point's own structure, and angles are in degrees.", "free_energies": "A free energy adds to each method's energy the zero-point and thermal terms of a rigid rotor and harmonic oscillator, with Grimme's free-rotor entropy for soft modes, at 1 mol/L. Each state is the lowest arrangement that was found for it, with no symmetry number or entropy of conformers, so values are for one bond. Changes of conformer and of hydrogen bonds, the moves of protons away from an intermediate's centre or within the reactants' and products' complexes, and a metal's uptake of water are all taken to be fast.", "barriers_and_rates": "The barrier is the largest rise in free energy along the path, from the separate reactants, their complex, or any intermediate that is reached before that rise's top. B3LYP-D4, with estimated thermal terms, judges which minima off the path are so reached. But where such a minimum seemed deep enough to raise the barrier, and its way in lay within about 30 kJ/mol of that top, ωB97M-V at 25 °C settles it for all methods. Every method's barrier is along the path that is lowest by ωB97M-V, which needn't be its own lowest. Rates are Eyring's, with no tunnelling or recrossing. The continuum is that of pure water at 25 °C at every temperature, which is a rough stand-in for a hot or concentrated bath, and its own entropy is counted in the energy. Bringing molecules together costs a gas's entropy here, so a barrier from the separate reactants probably grows too fast with temperature, by roughly 15 kJ/mol in 100 K, and these rates give no reliable activation energy."}, "known_errors": "These calculations missed their check against measurements, in every method. On 31 measured rates of molecules in water, ωB97M-V's barriers are 13 kJ/mol (17%) off on average, which is over a hundredfold in rate. It orders 49 of 53 clearly different pairs of molecules' rates rightly, but its differences are about as far off as the measured ones are large. Against 19 etch rates of Si, Ge and their compounds, each taken as one site's barrier, it's 27 kJ/mol (30%) off, and orders only 16 of 21 clear pairs rightly, so it doesn't predict selectivities. Its 22 activation energies are 30 kJ/mol (51%) too low on average. No molecule tested an oxidation, fluoride's attack on Si, or any bond of Si or Ge but Si–O, and nothing tested HfO₂, ZrO₂, a low-k film or any III–V compound but AlN. For four reactions of fluoroborates, ωB97M-V's barriers are 16 kJ/mol (17%) off on average. Water's own path also runs in such a bath, so a barrier above water's doesn't mean that this etchant slows the step. In our own tests, three new searches in place of the one, with an earlier and less thorough way of following them up, moved 102 barriers by 4 kJ/mol (6%) on average, 13 of them by over 10, and by at most 26. Converging and vibrating the structures again in a triple-zeta basis on every atom moved 21 smaller cases' barriers by 1.2 kJ/mol (1.4%) on average, and by at most 4. The forces leave out the grid's response. Adding it, on a finer grid, moved 34 structures' free energies by 0.3 kJ/mol on average (0.4% of a typical barrier), and by at most 3.", "separate_reactants": {"about": "The zero of every level is the cluster alone at 1 mol/L, and the etchant together with its waters at 1 mol/L, each in the continuum.", "cluster": {"centre": "B6", "centre's_charge": 1.18, "centre's_neighbours": [{"atoms": "B6–O5", "group": "O(Si), which leaves", "length_ang": 1.337, "bond_order": 1.03, "charge": -0.87, "hydrogen_bonds_accepted": 0}, {"atoms": "B6–F7", "group": "F", "length_ang": 1.334, "bond_order": 0.87, "charge": -0.44, "hydrogen_bonds_accepted": 0, "angle_from_the_leaving_atom": 121}, {"atoms": "B6–F8", "group": "F", "length_ang": 1.338, "bond_order": 0.86, "charge": -0.44, "hydrogen_bonds_accepted": 0, "angle_from_the_leaving_atom": 123}], "highest_filled_eV": -11.896, "lowest_empty_eV": 0.485}, "etchant_with_its_waters": {"molecules": "OH⁻ + 3 H₂O", "highest_filled_eV": -9.85}}, "mechanism": "associative: the centre takes a new group, and the bond breaks afterwards", "lowest_path_found": [{"point": "the reactants' complex", "molecules": "BSiH₂O₄F₂⁻ + 4 H₂O", "free_energy_at_25_C_kJ_per_mol": {"ωB97M-V": -24.1, "PBE0-D3(BJ)": -26.2, "r²SCAN-D4": -29.0, "LC-ωPBE-D3(BJ)": -18.8, "CCSD(T)": -24.4, "ωB97M-V in C-PCM": -30.1}, "energy_without_thermal_terms_by_ωB97M-V_kJ_per_mol": -99.3, "centre": "B6", "centre's_charge": 1.15, "centre's_neighbours": [{"atoms": "B6–O5", "group": "O(Si), which leaves", "length_ang": 1.325, "bond_order": 1.09, "charge": -0.88, "hydrogen_bonds_accepted": 0}, {"atoms": "B6–F7", "group": "F", "length_ang": 1.343, "bond_order": 0.85, "charge": -0.45, "hydrogen_bonds_accepted": 0, "angle_from_the_leaving_atom": 121}, {"atoms": "B6–F8", "group": "F", "length_ang": 1.345, "bond_order": 0.85, "charge": -0.45, "hydrogen_bonds_accepted": 0, "angle_from_the_leaving_atom": 124}]}, {"point": "held point 1", "what": "No lower saddle was found for this part, in which B6–O12 forms, H17 moves from O10 to O1 and H22 moves from O12 to O10. In its place this is the structure relaxed with B6–O12 held apart, from which DFT falls to the bonded side when it's let go.", "force_left_on_that_bond_eV_per_ang": 0.05, "free_energy_at_25_C_kJ_per_mol": {"ωB97M-V": -22.1, "PBE0-D3(BJ)": -21.0, "r²SCAN-D4": -26.4, "LC-ωPBE-D3(BJ)": -14.9, "CCSD(T)": -20.5, "ωB97M-V in C-PCM": -27.7}, "energy_without_thermal_terms_by_ωB97M-V_kJ_per_mol": -100.4, "centre": "B6", "centre's_charge": 1.13, "centre's_neighbours": [{"atoms": "B6–O5", "group": "O(Si), which leaves", "length_ang": 1.325, "bond_order": 1.08, "charge": -0.87, "hydrogen_bonds_accepted": 0}, {"atoms": "B6–F7", "group": "F", "length_ang": 1.344, "bond_order": 0.85, "charge": -0.45, "hydrogen_bonds_accepted": 0, "angle_from_the_leaving_atom": 121}, {"atoms": "B6–F8", "group": "F", "length_ang": 1.343, "bond_order": 0.85, "charge": -0.45, "hydrogen_bonds_accepted": 0, "angle_from_the_leaving_atom": 124}, {"atoms": "B6–O12", "group": "OH₂", "length_ang": 3.098, "bond_order": 0.04, "charge": -0.78, "hydrogen_bonds_accepted": 1, "angle_from_the_leaving_atom": 91}]}, {"point": "intermediate 1", "what": "an adduct", "molecules": "BSiH₄O₅F₂⁻ + 3 H₂O", "free_energy_at_25_C_kJ_per_mol": {"ωB97M-V": -114.9, "PBE0-D3(BJ)": -109.9, "r²SCAN-D4": -112.8, "LC-ωPBE-D3(BJ)": -111.5, "CCSD(T)": -111.4, "ωB97M-V in C-PCM": -122.6}, "energy_without_thermal_terms_by_ωB97M-V_kJ_per_mol": -203.0, "centre": "B6", "centre's_charge": 1.0, "centre's_neighbours": [{"atoms": "B6–O5", "group": "O(Si), which leaves", "length_ang": 1.44, "bond_order": 0.79, "charge": -0.92, "hydrogen_bonds_accepted": 0}, {"atoms": "B6–F7", "group": "F", "length_ang": 1.435, "bond_order": 0.69, "charge": -0.53, "hydrogen_bonds_accepted": 0, "angle_from_the_leaving_atom": 112}, {"atoms": "B6–F8", "group": "F", "length_ang": 1.433, "bond_order": 0.7, "charge": -0.54, "hydrogen_bonds_accepted": 0, "angle_from_the_leaving_atom": 109}, {"atoms": "B6–O9", "group": "OH", "length_ang": 1.468, "bond_order": 0.75, "charge": -0.76, "hydrogen_bonds_accepted": 2, "angle_from_the_leaving_atom": 110}]}, {"point": "held point 2", "what": "No clearly lower saddle was found for this part, in which B6–O5 breaks. So B3LYP-D4 held that bond at a series of lengths, and relaxed each structure from its neighbour, starting from an arrangement that the learned potential had searched for. This is that scan's highest point.", "scan's_lengths_ang": [1.49, 1.6, 1.75, 1.92, 2.1, 2.27, 2.43, 2.6, 2.76, 2.92, 3.08, 3.24], "scan's_B3LYP-D4_energies_above_a_minimum_with_the_bond_whole_kJ_per_mol": [27.4, 33.9, 53.6, 76.1, 90.8, 99.1, 103.5, 105.9, 107.5, 108.5, 109.5, 110.4], "free_energy_at_25_C_kJ_per_mol": {"ωB97M-V": -19.0, "PBE0-D3(BJ)": -19.2, "r²SCAN-D4": -24.3, "LC-ωPBE-D3(BJ)": -14.7, "CCSD(T)": -16.6, "ωB97M-V in C-PCM": -18.1}, "energy_without_thermal_terms_by_ωB97M-V_kJ_per_mol": -88.7, "centre": "B6", "centre's_charge": 1.12, "centre's_neighbours": [{"atoms": "B6–O5", "group": "O(Si), which leaves", "length_ang": 3.238, "bond_order": 0, "charge": -1.08, "hydrogen_bonds_accepted": 2}, {"atoms": "B6–F7", "group": "F", "length_ang": 1.341, "bond_order": 0.85, "charge": -0.44, "hydrogen_bonds_accepted": 0, "angle_from_the_leaving_atom": 95}, {"atoms": "B6–F8", "group": "F", "length_ang": 1.342, "bond_order": 0.86, "charge": -0.44, "hydrogen_bonds_accepted": 0, "angle_from_the_leaving_atom": 90}, {"atoms": "B6–O9", "group": "OH", "length_ang": 1.333, "bond_order": 1.09, "charge": -0.75, "hydrogen_bonds_accepted": 1, "angle_from_the_leaving_atom": 87}]}, {"point": "the products' complex", "molecules": "SiH₄O₄ + BH₂O₂F₂⁻ + 2 H₂O", "free_energy_at_25_C_kJ_per_mol": {"ωB97M-V": -110.8, "PBE0-D3(BJ)": -108.5, "r²SCAN-D4": -110.9, "LC-ωPBE-D3(BJ)": -109.0, "CCSD(T)": -107.6, "ωB97M-V in C-PCM": -117.4}, "energy_without_thermal_terms_by_ωB97M-V_kJ_per_mol": -196.4, "centre": "B6", "centre's_charge": 1.01, "centre's_neighbours": [{"atoms": "B6–O5", "group": "OH(Si), which leaves", "length_ang": 3.616, "bond_order": 0, "charge": -0.95, "hydrogen_bonds_accepted": 0}, {"atoms": "B6–F7", "group": "F", "length_ang": 1.457, "bond_order": 0.66, "charge": -0.52, "hydrogen_bonds_accepted": 1}, {"atoms": "B6–F8", "group": "F", "length_ang": 1.43, "bond_order": 0.71, "charge": -0.53, "hydrogen_bonds_accepted": 0}, {"atoms": "B6–O9", "group": "OH", "length_ang": 1.449, "bond_order": 0.79, "charge": -0.77, "hydrogen_bonds_accepted": 1}, {"atoms": "B6–O11", "group": "OH", "length_ang": 1.447, "bond_order": 0.8, "charge": -0.77, "hydrogen_bonds_accepted": 1}]}], "barrier": {"at_25_C_kJ_per_mol": {"ωB97M-V": 95.8, "PBE0-D3(BJ)": 90.7, "r²SCAN-D4": 88.6, "LC-ωPBE-D3(BJ)": 96.8, "CCSD(T)": 94.8, "ωB97M-V in C-PCM": 104.5}, "range_over_the_methods_kJ_per_mol": 15.9, "that_range_as_percent_of_ωB97M-V's_barrier": 17, "by_ωB97M-V_it_runs": "from intermediate 1 to held point 2", "its_parts_by_ωB97M-V_kJ_per_mol": {"energy_in_a_vacuum": 100.7, "the_continuum": 13.6, "zero_point_energy": -11.6, "thermal_enthalpy": 3.7, "minus_T_times_entropy": -10.6}, "the_same_rise_by_the_structures'_B3LYP-D4_kJ_per_mol": 91.9}, "rates": [{"celsius": 25, "barrier_by_ωB97M-V_kJ_per_mol": 95.8, "log10_of_the_rate_per_second_with_1_mol_per_L_of_etchant": {"ωB97M-V": -4.0, "PBE0-D3(BJ)": -3.1, "r²SCAN-D4": -2.7, "LC-ωPBE-D3(BJ)": -4.2, "CCSD(T)": -3.8, "ωB97M-V in C-PCM": -5.5}, "log10_of_the_dilute_rate_constant_from_the_separate_reactants_by_ωB97M-V_L_per_mol_s": "so high that the reactants' meeting would limit it"}, {"celsius": 80, "barrier_by_ωB97M-V_kJ_per_mol": 94.7, "log10_of_the_rate_per_second_with_1_mol_per_L_of_etchant": {"ωB97M-V": -1.1, "PBE0-D3(BJ)": -0.4, "r²SCAN-D4": -0.1, "LC-ωPBE-D3(BJ)": -1.3, "CCSD(T)": -1.0, "ωB97M-V in C-PCM": -2.4}}], "another_path": {"mechanism": "associative: the centre takes a new group, and the bond breaks afterwards", "points": ["the reactants' complex", "held point 1", "intermediate 1", {"point": "saddle 1", "what": "Between the two ends of its descents, H15 moves from O4 to O11, H17 moves from O10 to O5 and H19 moves from O11 to O10.", "unstable_mode_per_cm": "610i", "that_mode_mostly_changes": ["O5–H17", "O10–H17"], "free_energy_at_25_C_kJ_per_mol": {"ωB97M-V": -42.4, "PBE0-D3(BJ)": -45.4, "r²SCAN-D4": -53.2, "LC-ωPBE-D3(BJ)": -44.1, "CCSD(T)": -34.6, "ωB97M-V in C-PCM": -40.5}, "energy_without_thermal_terms_by_ωB97M-V_kJ_per_mol": -117.3, "centre": "B6", "centre's_charge": 1.01, "centre's_neighbours": [{"atoms": "B6–O5", "group": "O(Si), which leaves", "length_ang": 1.487, "bond_order": 0.69, "charge": -0.82, "hydrogen_bonds_accepted": 1}, {"atoms": "B6–F7", "group": "F", "length_ang": 1.426, "bond_order": 0.7, "charge": -0.52, "hydrogen_bonds_accepted": 0, "angle_from_the_leaving_atom": 109}, {"atoms": "B6–F8", "group": "F", "length_ang": 1.423, "bond_order": 0.71, "charge": -0.52, "hydrogen_bonds_accepted": 0, "angle_from_the_leaving_atom": 108}, {"atoms": "B6–O9", "group": "OH", "length_ang": 1.442, "bond_order": 0.81, "charge": -0.78, "hydrogen_bonds_accepted": 1, "angle_from_the_leaving_atom": 109}], "other_changing_bonds": [{"atoms": "O4–H15", "length_ang": 1.511, "bond_order": 0.2}, {"atoms": "O5–H17", "length_ang": 1.214, "bond_order": 0.39}, {"atoms": "O10–H17", "length_ang": 1.203, "bond_order": 0.43}, {"atoms": "O10–H19", "length_ang": 1.029, "bond_order": 0.65}, {"atoms": "O11–H15", "length_ang": 1.033, "bond_order": 0.65}, {"atoms": "O11–H19", "length_ang": 1.539, "bond_order": 0.19}], "other_imaginary_modes_counted_as_real_per_cm": ["5i"]}, {"point": "intermediate 2", "what": "an adduct", "molecules": "BSiH₄O₅F₂⁻ + 3 H₂O", "free_energy_at_25_C_kJ_per_mol": {"ωB97M-V": -43.5, "PBE0-D3(BJ)": -42.0, "r²SCAN-D4": -47.5, "LC-ωPBE-D3(BJ)": -41.7, "CCSD(T)": -38.3, "ωB97M-V in C-PCM": -49.0}, "energy_without_thermal_terms_by_ωB97M-V_kJ_per_mol": -129.5, "centre": "B6", "centre's_charge": 1.02, "centre's_neighbours": [{"atoms": "B6–O5", "group": "OH(Si), which leaves", "length_ang": 1.561, "bond_order": 0.58, "charge": -0.77, "hydrogen_bonds_accepted": 0}, {"atoms": "B6–F7", "group": "F", "length_ang": 1.411, "bond_order": 0.73, "charge": -0.52, "hydrogen_bonds_accepted": 0, "angle_from_the_leaving_atom": 105}, {"atoms": "B6–F8", "group": "F", "length_ang": 1.406, "bond_order": 0.73, "charge": -0.52, "hydrogen_bonds_accepted": 0, "angle_from_the_leaving_atom": 107}, {"atoms": "B6–O9", "group": "OH", "length_ang": 1.418, "bond_order": 0.87, "charge": -0.81, "hydrogen_bonds_accepted": 1, "angle_from_the_leaving_atom": 111}]}, {"point": "saddle 2", "what": "Between the two ends of its descents, H14 moves from O11 to O3 and H19 moves from O9 to O11.", "unstable_mode_per_cm": "897i", "that_mode_mostly_changes": ["O11–H19", "O9–H19"], "free_energy_at_25_C_kJ_per_mol": {"ωB97M-V": -16.8, "PBE0-D3(BJ)": -22.0, "r²SCAN-D4": -31.9, "LC-ωPBE-D3(BJ)": -19.8, "CCSD(T)": -7.1, "ωB97M-V in C-PCM": -21.1}, "energy_without_thermal_terms_by_ωB97M-V_kJ_per_mol": -82.9, "note": "By ωB97M-V, with the thermal terms, it lies under a neighbouring minimum, and so is no barrier from that side.", "centre": "B6", "centre's_charge": 0.99, "centre's_neighbours": [{"atoms": "B6–O5", "group": "OH(Si), which leaves", "length_ang": 1.612, "bond_order": 0.52, "charge": -0.78, "hydrogen_bonds_accepted": 0}, {"atoms": "B6–F7", "group": "F", "length_ang": 1.422, "bond_order": 0.71, "charge": -0.52, "hydrogen_bonds_accepted": 0, "angle_from_the_leaving_atom": 103}, {"atoms": "B6–F8", "group": "F", "length_ang": 1.419, "bond_order": 0.72, "charge": -0.52, "hydrogen_bonds_accepted": 0, "angle_from_the_leaving_atom": 104}, {"atoms": "B6–O9", "group": "OH", "length_ang": 1.379, "bond_order": 0.99, "charge": -0.86, "hydrogen_bonds_accepted": 1, "angle_from_the_leaving_atom": 110}], "other_changing_bonds": [{"atoms": "O3–H14", "length_ang": 1.048, "bond_order": 0.61}, {"atoms": "O9–H19", "length_ang": 1.204, "bond_order": 0.42}, {"atoms": "O11–H14", "length_ang": 1.472, "bond_order": 0.23}, {"atoms": "O11–H19", "length_ang": 1.217, "bond_order": 0.42}]}, {"point": "intermediate 3", "what": "an adduct", "molecules": "BSiH₄O₅F₂⁻ + 3 H₂O", "free_energy_at_25_C_kJ_per_mol": {"ωB97M-V": -16.4, "PBE0-D3(BJ)": -18.0, "r²SCAN-D4": -26.0, "LC-ωPBE-D3(BJ)": -16.8, "CCSD(T)": -7.9, "ωB97M-V in C-PCM": -20.2}, "energy_without_thermal_terms_by_ωB97M-V_kJ_per_mol": -90.5, "centre": "B6", "centre's_charge": 0.97, "centre's_neighbours": [{"atoms": "B6–O5", "group": "OH(Si), which leaves", "length_ang": 1.662, "bond_order": 0.47, "charge": -0.79, "hydrogen_bonds_accepted": 0}, {"atoms": "B6–F7", "group": "F", "length_ang": 1.427, "bond_order": 0.7, "charge": -0.53, "hydrogen_bonds_accepted": 0, "angle_from_the_leaving_atom": 101}, {"atoms": "B6–F8", "group": "F", "length_ang": 1.427, "bond_order": 0.71, "charge": -0.53, "hydrogen_bonds_accepted": 0, "angle_from_the_leaving_atom": 102}, {"atoms": "B6–O9", "group": "O", "length_ang": 1.357, "bond_order": 1.09, "charge": -0.92, "hydrogen_bonds_accepted": 2, "angle_from_the_leaving_atom": 110}]}, {"point": "saddle 3", "what": "Between the two ends of its descents, B6–O5 breaks.", "unstable_mode_per_cm": "183i", "that_mode_mostly_changes": ["O5–B6"], "free_energy_at_25_C_kJ_per_mol": {"ωB97M-V": -16.9, "PBE0-D3(BJ)": -16.3, "r²SCAN-D4": -24.0, "LC-ωPBE-D3(BJ)": -13.7, "CCSD(T)": -9.3, "ωB97M-V in C-PCM": -21.8}, "energy_without_thermal_terms_by_ωB97M-V_kJ_per_mol": -90.6, "note": "By ωB97M-V, with the thermal terms, it lies under a neighbouring minimum, and so is no barrier from that side.", "centre": "B6", "centre's_charge": 0.98, "centre's_neighbours": [{"atoms": "B6–O5", "group": "OH(Si), which leaves", "length_ang": 1.869, "bond_order": 0.33, "charge": -0.82, "hydrogen_bonds_accepted": 0}, {"atoms": "B6–F7", "group": "F", "length_ang": 1.405, "bond_order": 0.73, "charge": -0.51, "hydrogen_bonds_accepted": 0, "angle_from_the_leaving_atom": 97}, {"atoms": "B6–F8", "group": "F", "length_ang": 1.405, "bond_order": 0.74, "charge": -0.51, "hydrogen_bonds_accepted": 0, "angle_from_the_leaving_atom": 98}, {"atoms": "B6–O9", "group": "O", "length_ang": 1.335, "bond_order": 1.16, "charge": -0.92, "hydrogen_bonds_accepted": 2, "angle_from_the_leaving_atom": 107}], "other_imaginary_modes_counted_as_real_per_cm": ["77i"]}, "the products' complex"], "barrier_at_25_C_kJ_per_mol": {"ωB97M-V": 98.5, "PBE0-D3(BJ)": 93.7, "r²SCAN-D4": 88.9, "LC-ωPBE-D3(BJ)": 97.8, "CCSD(T)": 104.3, "ωB97M-V in C-PCM": 102.4}}, "net_reaction": {"about": "That bond's reaction with the neutral reagent, between separate molecules in the continuum with no explicit water, each at 1 mol/L but for water, which is pure. Against eight measured equilibria, ωB97M-V's net reactions are 28 kJ/mol (109%) too favourable for the four in which HF replaces a borate's OH, and 6 (47%) off on average for the rest.", "smiles": "O + O[Si](O)(O)OB(F)F >> OB(F)F + O[Si](O)(O)O", "free_energy_at_25_C_kJ_per_mol": {"ωB97M-V": -15.4, "PBE0-D3(BJ)": -16.2, "r²SCAN-D4": -16.0, "LC-ωPBE-D3(BJ)": -15.6, "CCSD(T)": -14.7, "ωB97M-V in C-PCM": -13.6}, "energy_without_thermal_terms_by_ωB97M-V_kJ_per_mol": -1.5}, "other_saddles_or_held_points": {"about": "These are the structures' own B3LYP-D4 energies, with no thermal terms, above the reactants' complex. None is on the paths above.", "list": [{"between": ["intermediate 1", "an adduct"], "is_a_saddle": true, "energy_kJ_per_mol": -44.4, "changing_bonds_ang": ["O–H 1.34", "O–H 1.20", "O–H 1.22", "O–H 1.11"]}, {"between": ["intermediate 2", "an adduct"], "is_a_saddle": true, "energy_kJ_per_mol": 2.7, "changing_bonds_ang": ["O–H 1.55", "O–H 1.54", "O–H 1.03", "O–H 1.18", "O–H 1.24", "O–H 1.03"]}, {"between": ["the reactants' complex", "an adduct"], "is_a_saddle": false, "energy_kJ_per_mol": 3.1, "changing_bonds_ang": ["B–O 3.10"]}, {"between": ["the products' complex", "intermediate 2"], "is_a_saddle": true, "energy_kJ_per_mol": 7.5, "changing_bonds_ang": ["O–H 1.09", "O–B 1.71", "O–H 1.39"]}, {"between": ["intermediate 3", "intermediate 1"], "is_a_saddle": true, "energy_kJ_per_mol": 14.7, "changing_bonds_ang": ["O–H 1.21", "O–H 1.45", "O–H 1.21", "O–H 1.04", "O–H 1.52", "O–H 1.06"]}]}, "starts_in_the_search": 9538, "doubts": ["Some of these results are doubtful; see the notes after them."], "series": ["B–OSi(OH)₃, with OH or F on the centre, in which what changes is the number of F groups on the centre", "BF₂–OSi(OH)₃ with each etchant"], "structures_ang": {"the separate cluster": ["O -1.781 0.660 1.053", "Si -0.411 -0.077 0.591", "O 0.725 0.113 1.736", "O -0.546 -1.670 0.285", "O -0.028 0.740 -0.793", "B 0.957 0.749 -1.697", "F 0.916 1.581 -2.739", "F 2.023 -0.056 -1.617", "H -2.229 0.372 1.863", "H 1.533 -0.423 1.716", "H -1.158 -1.988 -0.396"], "the reactants' complex": ["O 0.350 -2.360 0.537", "Si 0.620 -0.781 0.182", "O 2.080 -0.467 0.860", "O -0.545 0.229 0.538", "O 0.864 -0.791 -1.505", "B 1.152 0.142 -2.401", "F 1.198 -0.147 -3.713", "F 1.421 1.421 -2.089", "O -3.006 -0.545 0.117", "O -2.188 -3.134 -0.116", "O -0.020 2.753 0.937", "O 2.623 2.185 1.177", "H -3.503 -0.389 0.933", "H 2.321 0.485 1.000", "H -0.261 1.787 0.752", "H -0.227 3.231 0.120", "H -2.272 -3.395 -1.046", "H -0.542 -2.712 0.289", "H 2.915 2.412 2.073", "H -2.071 -0.206 0.302", "H -2.594 -2.229 -0.064", "H 1.685 2.511 1.118"], "held point 1": ["O 0.499 1.197 1.243", "Si -1.033 0.907 1.016", "O -1.980 1.656 2.140", "O -1.642 1.307 -0.458", "O -1.315 -0.745 1.231", "B -1.777 -1.800 0.574", "F -1.651 -3.035 1.089", "F -2.420 -1.737 -0.603", "O 1.899 2.097 -0.810", "O 2.047 -0.927 1.050", "O 0.174 0.522 -2.331", "O 0.789 -1.916 -1.157", "H 1.735 3.047 -0.910", "H -2.940 1.550 2.065", "H -1.073 1.029 -1.224", "H 1.368 1.821 -0.002", "H 1.458 -0.120 1.185", "H 1.900 -1.483 1.829", "H 0.863 1.109 -1.939", "H 0.405 -0.376 -1.991", "H 1.406 -2.481 -1.646", "H 1.289 -1.622 -0.351"], "intermediate 1": ["O 1.550 -1.261 1.265", "Si 1.826 0.170 0.509", "O 3.450 0.348 0.339", "O 1.286 1.429 1.412", "O 1.165 0.228 -0.960", "B 0.590 -0.699 -1.900", "F 1.344 -1.918 -1.966", "F 0.629 -0.123 -3.212", "O -0.799 -0.989 -1.523", "O -1.154 -1.605 1.158", "O -2.239 1.248 -0.888", "O -1.422 1.168 1.691", "H -1.231 -1.576 -2.161", "H 3.991 0.407 1.140", "H 0.313 1.434 1.589", "H -1.877 1.989 -1.395", "H -1.130 -1.471 0.181", "H 0.593 -1.510 1.333", "H -1.784 1.315 0.777", "H -1.726 0.455 -1.189", "H -1.396 -0.722 1.507", "H -1.978 1.684 2.293"], "held point 2": ["O -0.089 -0.465 2.222", "Si 0.685 0.860 1.600", "O 2.331 0.688 1.818", "O 0.228 2.006 2.709", "O 0.342 1.157 0.081", "B 0.567 -1.912 -0.929", "F 1.862 -2.037 -0.603", "F 0.312 -1.515 -2.185", "O -0.381 -2.199 -0.037", "O 2.317 1.295 -1.666", "O -2.039 1.103 -0.930", "O -2.764 -1.452 -0.688", "H -1.332 -1.980 -0.331", "H 2.840 0.512 1.013", "H 0.653 2.872 2.632", "H -2.579 1.733 -0.431", "H 2.456 0.389 -1.976", "H -0.232 -1.183 1.576", "H -2.572 -0.476 -0.802", "H -1.113 1.142 -0.506", "H 1.561 1.227 -1.007", "H -3.053 -1.764 -1.560"], "the products' complex": ["O -0.803 3.140 1.361", "Si -0.747 1.663 0.652", "O -0.884 1.999 -0.940", "O 0.688 0.925 0.962", "O -1.972 0.754 1.234", "B -0.437 -2.398 0.349", "F -0.240 -2.207 -1.082", "F -0.372 -3.813 0.545", "O 0.592 -1.715 1.107", "O 2.645 0.921 -1.005", "O -1.717 -1.860 0.760", "O 0.383 0.146 -2.443", "H -0.838 3.180 2.328", "H -0.476 1.337 -1.561", "H 0.673 -0.074 1.052", "H 1.469 -2.085 0.930", "H 2.952 1.815 -1.220", "H 2.029 1.036 -0.245", "H -1.923 -0.228 1.064", "H -2.443 -2.217 0.230", "H 1.269 0.376 -2.077", "H 0.151 -0.695 -2.000"], "saddle 1": ["O 0.914 1.248 1.855", "Si -0.141 1.467 0.608", "O -1.489 2.161 1.278", "O 0.375 2.298 -0.622", "O -0.585 -0.097 0.101", "B -1.123 -1.214 0.922", "F -1.635 -0.683 2.142", "F -2.212 -1.798 0.217", "O -0.066 -2.170 1.146", "O -0.225 -0.740 -2.201", "O 0.745 1.481 -3.000", "O 2.350 -1.066 1.685", "H 1.528 0.476 1.789", "H -1.886 1.655 2.004", "H 0.597 1.869 -2.054", "H -0.360 -2.919 1.684", "H -0.417 -0.421 -1.057", "H -1.082 -0.939 -2.615", "H 0.141 0.107 -2.657", "H 0.162 1.983 -3.589", "H 2.894 -1.136 0.886", "H 1.517 -1.562 1.476"], "intermediate 2": ["O 0.473 1.386 -0.913", "Si 1.215 0.013 -0.719", "O 1.421 -0.955 -2.032", "O 2.684 0.208 -0.011", "O 0.309 -0.987 0.363", "B -0.819 -1.983 -0.048", "F -1.828 -1.797 0.921", "F -0.276 -3.275 0.075", "O -1.232 -1.744 -1.383", "O -0.240 2.528 1.373", "O 0.056 0.159 2.620", "O -2.067 0.907 -1.575", "H 0.048 2.162 0.482", "H 0.595 -1.401 -2.301", "H 3.228 -0.580 0.134", "H 0.206 -0.598 1.318", "H 0.413 3.208 1.595", "H -1.671 -0.869 -1.488", "H -0.041 1.101 2.304", "H 0.877 0.140 3.137", "H -1.124 1.178 -1.369", "H -2.225 1.201 -2.484"], "saddle 2": ["O 1.421 1.171 -1.395", "Si 0.739 1.291 0.070", "O -0.587 2.193 0.173", "O 1.930 1.874 1.024", "O 0.394 -0.267 0.648", "B -0.655 -1.338 0.059", "F -1.422 -1.690 1.203", "F 0.159 -2.448 -0.287", "O -1.361 -0.792 -0.993", "O -0.010 -0.232 -3.146", "O -2.764 1.101 -0.455", "O 1.727 -1.108 2.673", "H 0.948 0.663 -2.116", "H -1.528 1.790 -0.051", "H 1.693 2.258 1.881", "H 0.934 -0.614 1.446", "H 0.443 -1.028 -3.465", "H -0.578 -0.537 -2.366", "H -2.114 0.104 -0.711", "H -3.303 0.898 0.323", "H 2.622 -1.392 2.424", "H 1.313 -1.897 3.061"], "intermediate 3": ["O 1.355 1.215 -1.441", "Si 0.756 1.281 0.059", "O -0.556 2.208 0.258", "O 1.977 1.873 0.970", "O 0.433 -0.275 0.616", "B -0.633 -1.378 -0.022", "F -1.383 -1.742 1.136", "F 0.233 -2.470 -0.331", "O -1.319 -0.822 -1.053", "O 0.012 -0.277 -3.141", "O -2.843 1.109 -0.435", "O 1.696 -1.088 2.715", "H 0.899 0.661 -2.145", "H -1.469 1.851 0.032", "H 1.775 2.230 1.847", "H 0.939 -0.610 1.434", "H 0.506 -1.061 -3.422", "H -0.558 -0.578 -2.331", "H -2.297 0.264 -0.682", "H -3.389 0.857 0.325", "H 2.598 -1.381 2.505", "H 1.266 -1.866 3.106"], "saddle 3": ["O 1.993 0.645 0.838", "Si 1.424 -0.346 -0.316", "O 1.326 -1.904 0.130", "O 2.455 -0.370 -1.588", "O -0.058 0.217 -0.822", "B -1.674 0.159 0.114", "F -2.177 1.388 -0.345", "F -2.282 -0.885 -0.603", "O -1.377 -0.007 1.404", "O 0.188 1.741 2.426", "O -0.497 -2.347 2.008", "O -0.432 0.681 -3.382", "H 1.353 1.122 1.445", "H 0.687 -2.143 0.863", "H 2.782 0.473 -1.934", "H -0.201 0.379 -1.804", "H -0.088 2.626 2.146", "H -0.513 1.097 2.044", "H -0.899 -1.423 1.826", "H -0.135 -2.303 2.906", "H -0.725 -0.117 -3.852", "H -1.153 1.318 -3.506"]}, "notes_on_the_results": {"doubts": ["The highest point of the climb is held point 2, and no saddle, so the barrier is only a rough one."]}, "run_times": ["search by a learned potential (OrbMol-v2) plus a model of solvation, 5 runs (11 to 22 atoms): 91 to 1,285 s each on 16 vCPUs (AMD EPYC, Intel Xeon).", "convergence of saddles, with the descents to their ends, by B3LYP-D4 in C-PCM water, in PySCF, 10 runs (22 atoms): 242 to 1,054 s each on 8 vCPUs (AMD EPYC, Intel Xeon).", "relaxation of the lowest candidates by B3LYP-D4 in C-PCM water, in PySCF, 5 runs (22 atoms): 339 to 755 s each on 8 vCPUs (AMD EPYC, Intel Xeon).", "vibrations by B3LYP-D4 in C-PCM water, in PySCF, 11 runs (22 atoms): 367 to 773 s each on 16 vCPUs (AMD EPYC, Intel Xeon).", "def2-TZVPD single points in PySCF, in four functionals in SMD water, and in ωB97M-V also in C-PCM and a vacuum, 17 runs (3 to 22 atoms): 18 to 1,060 s each on 4 vCPUs (AMD EPYC, Intel Xeon).", "relaxed scan of a bond by B3LYP-D4 in C-PCM water, in PySCF (22 atoms): 611 s on 8 vCPUs (AMD EPYC).", "relaxation of the lowest candidates by B3LYP-D4 in C-PCM water, in PySCF, 5 runs (3 to 11 atoms): 17 to 232 s each on 4 vCPUs (AMD EPYC).", "vibrations by B3LYP-D4 in C-PCM water, in PySCF, 5 runs (3 to 11 atoms): 7 to 215 s each on 4 vCPUs (AMD EPYC).", "search by a learned potential (OrbMol-v2) plus a model of solvation, 3 runs (3 to 9 atoms): 10 to 208 s each on 4 vCPUs (AMD EPYC)."]}